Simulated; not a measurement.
{"formula": "AuSn", "space_group": "P6_3/mmc", "property": "relaxed structure and ground state", "method": {"name": "OFR2", "program": "VASP 6.6.1", "in_general": "The crystal is relaxed with density functional theory in VASP, a plane-wave PAW code, using OFR2, a meta-GGA functional that takes the density's Laplacian in place of the orbitals' kinetic energy, with spin. DFT starts from a learned potential's guess (PET-MAD or PET-OMat) where that lies near the starting structure, and from the starting structure too where the guess goes far. A few collinear magnetic orders are tried wherever a moment survives, and the relaxation keeps the starting symmetry unless such an order lowers it. All this is at 0 K, for perfectly ordered crystals, without zero-point energy, spin–orbit coupling, a Hubbard U or long-range dispersion forces. VASP gives the energies, forces and stresses, and our own optimiser moves the atoms and the cell, with the stress corrected for the finite cutoff. In our tests 14 of 17 magnets with up to four atoms gave a result, for 4 to 38 core-hours each, and most larger ones hadn't after three hours on 16 CPUs. Its stress missed its energy's slope by enough to move the volumes of elemental H, Mn and Fe by 4 to 5%, and its forces on Zr were noisy by up to 0.08 eV/Å. Two elements that it doesn't take here converged in it to energies that seem too low by over 0.1 eV per atom, and a compound could do the same.", "caveats": ["In our tests this functional took one or more elements, which it isn't run on, to energies that seem too low by over 0.1 eV per atom. A compound could do the same."]}, "structure": {"cell": {"a": 4.325, "c": 5.577}, "sites": [["Au", "2a", 0, 0, 0], ["Sn", "2c", "1/3", "2/3", 0.25]], "relaxed_in": "OFR2", "starting_structure": "a measured one from the Crystallography Open Database", "before_relaxation": {"space_group": "P6_3/mmc", "cell": {"a": 4.323, "c": 5.523}, "sites": [["Au", "2a", 0, 0, 0], ["Sn", "2c", "1/3", "2/3", 0.25]]}}, "values": {"volume_Å3_per_atom": 22.58, "density_g_per_cm3": 11.61, "formation_energy_eV_per_atom": -0.166, "band_gap_eV": 0.0, "magnetic_order": "none"}, "measured": ["Measured at an unlisted temperature: a = 4.323 Å and c = 5.523 Å (Zeitschrift für Physikalische Chemie, Abteilung B: Chemie der Elementarprozesse, Aufbau der Materie 14, 91, 1931; COD 1510301). Cells that old were often given in kX units, and so may be 0.2% too short. The relaxed volume is 1.1% larger."], "notes_on_the_results": {"notes": ["Relaxed AuSn: space group P6_3/mmc, 4 atoms in the primitive cell, 22.58 Å³ per atom, 11.61 g/cm³", "Neighbours: Au has 2 Au at 2.79 Å and 6 Sn at 2.86 Å. Sn has 6 Au at 2.86 Å. The shortest Sn–Sn distance is 3.74 Å.", "Formation energy: −0.166 eV per atom, from fcc Au (space group Fm-3m) and grey Sn (space group Fd-3m).", "Magnetism: no moments. No lower state came from starting with parallel spins.", "Band gap (OFR2): none, so it is a metal. The density of states at the Fermi level, averaged over about 0.1 eV, is 0.33 per eV per atom."]}, "run_times": {"this_calculation": ["VASP, OFR2 single point, 3 runs (4 atoms, light settings): from 63 s (384 k-points) to 93 s (384 k-points, spin-polarised) on 4 vCPUs (AMD EPYC), summing to 3.7 min.", "The learned potential PET-OMat, finite-difference Hessian to precondition DFT's relaxation, 2 runs (4 atoms): 9 to 12 s each on 4 vCPUs.", "VASP, OFR2 relaxation (4 atoms, 294 k-points, 3 steps): 2.6 min on 4 vCPUs (AMD EPYC).", "VASP, OFR2 relaxation (4 atoms, 1,440 k-points, 4 steps): 5.8 min on 16 vCPUs (AMD EPYC).", "VASP, OFR2 single point with band energies (4 atoms, 567 k-points, bands at 114 k-points): 1.9 min on 16 vCPUs (AMD EPYC).", "Together these used 2.5 vCPU-hours."]}}